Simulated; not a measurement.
{"material": "Ge/Si₀.₁₈₇₅Ge₀.₈₁₂₅ on Si₀.₂₅Ge₀.₇₅(001)", "family": "junctions of silicon, germanium and tin", "design": {"substrate": "Si0.25Ge0.75", "face": "001", "first": "Ge", "second": "Si0.1875Ge0.8125"}, "junction": "Ge/Si₀.₁₈₇₅Ge₀.₈₁₂₅ on Si₀.₂₅Ge₀.₇₅(001)", "substrate": "Si0.25Ge0.75", "face": "001", "method": "VASP. Each layer is strained to the substrate's lattice and relaxed in r²SCAN+rVV10. Its band edges are HSE06's, plus the shift that spin–orbit coupling gives the valence edge in r²SCAN. A superlattice of the two, relaxed in r²SCAN, lines them up. An alloy's conduction edge is the centre of its lowest unfolded valley. Its valence edge comes from the centre of its cell's three top levels, split again by the standard three-band formula, with its parents' calculated splitting under this strain and the cell's own strength of spin–orbit coupling.", "check_against_measurements": {"summary": "Against 19 measured junctions on (001), the barrier for holes missed by 0.10 eV on average, which passed narrowly. Most were measured by only one laboratory each, 17 have pure silicon as one side, and only three differ in tin, by up to 10%. The four barriers for electrons all join silicon to alloys with at most 35% germanium, so those in germanium-rich or tin alloys are unchecked, as are junctions of germanium with its tin alloys, the (110) face and the gaps.", "properties": {"barrier for holes": {"bar": "met", "least_change_taken_as_resolved": "0.2 eV"}, "barrier for electrons": {"bar": "missed, with only four measured junctions against the six needed, though those were 0.05 eV off on average", "least_change_taken_as_resolved": "0.2 eV"}}}, "limits": "The atoms are at rest and the interfaces abrupt. Each layer is taken as coherent and uniform, whether or not it could be grown so. This method's gaps are mostly too small, by up to about 0.3 eV in cubic III–V compounds, 0.5 in cubic II–VI ones and 0.9 in ZnO, so it can close a narrow gap that is really open. Against the centre of the top levels in cells of 256 atoms, in r²SCAN without spin–orbit coupling, an alloy's valence edge was mostly within 0.04 eV, but up to 0.12 too low in alloys of very unlike anions, whose highest, partly localised level lay up to 0.18 above it. The small cell also mixes the valleys, so the conduction edge can lie 0.3 eV above the cell's lowest level, and is then uncertain by about 0.1.", "definition": "A barrier is the step in energy that a carrier meets in passing from the first layer into the second, as the mean of the superlattice's two interfaces. For electrons it is the second layer's conduction edge less the first's, and for holes the first layer's valence edge less the second's.", "barriers_eV": {"HSE06": {"electrons": 0.035, "holes": 0.18}, "HSE06 with spin–orbit coupling": {"electrons": 0.035, "holes": 0.194}}, "alignment_as_calculated": "of type I, with both carriers in the first layer, though its smaller barrier is near enough to zero for the method's error to change the type", "first_layer": {"material": "Ge", "cell": "four atoms", "unstrained_a_by_Vegards_law_A": 5.65, "mean_strain_in_plane_percent": -0.96, "strain_along_growth_axis_percent": 0.76, "mean_tensile_stress_in_plane_GPa": -1.5, "mean_bond_lengths_A": {"Ge–Ge": 2.437}, "band_gap_eV": {"HSE06": 0.8, "HSE06 with spin–orbit coupling": 0.704}, "HSE06_valleys_above_conduction_edge_eV": {"L": [0.0, 0.0, 0.0, 0.0], "Δ": [0.13, 0.13, 0.3], "Γ": [0.17], "X": [0.34, 0.34, 0.48]}, "r2SCAN_splitting_of_top_two_valence_bands_eV": 0.078, "structure_before_relaxing": {"cell_A": [[3.957, 0.0, 0.0], [0.0, 3.957, 0.0], [0.0, 0.0, 5.701]], "symbols": ["Ge", "Ge", "Ge", "Ge"], "positions_A": [[0.0, 0.0, 0.713], [1.978, 0.0, 2.138], [1.978, 1.978, 3.563], [0.0, 1.978, 4.989]]}, "structure_after_relaxing": {"cell_A": [[3.957, 0.0, 0.0], [0.0, 3.957, 0.0], [0.0, 0.0, 5.693]], "symbols": ["Ge", "Ge", "Ge", "Ge"], "positions_A": [[0.0, -0.0, 0.712], [1.978, 0.0, 2.135], [1.978, 1.978, 3.558], [-0.0, 1.978, 4.981]]}}, "second_layer": {"material": "Si0.1875Ge0.8125", "cell": "one special quasirandom structure of 32 atoms", "unstrained_a_by_Vegards_law_A": 5.609, "mean_strain_in_plane_percent": -0.23, "strain_along_growth_axis_percent": 0.04, "mean_tensile_stress_in_plane_GPa": -0.2, "mean_bond_lengths_A": {"Ge–Ge": 2.44, "Si–Ge": 2.402, "Si–Si": 2.362}, "band_gap_eV": {"HSE06": 1.015, "HSE06 with spin–orbit coupling": 0.932}, "HSE06_valleys_above_conduction_edge_eV": {"Δ": [0.0, 0.0, 0.0], "L": [0.01, 0.02, 0.03, 0.02], "X": [0.12, 0.12, 0.11], "Γ": [0.49]}, "splitting_of_top_two_valence_bands_from_its_parents_under_this_strain_eV": 0.022, "small_cells_own_highest_level_above_the_valence_edge_eV": -0.0, "structure_before_relaxing": {"cell_A": [[7.914, 0.0, 0.0], [0.0, 7.914, 0.0], [0.0, 0.0, 11.242]], "symbols": ["Ge", "Ge", "Si", "Ge", "Si", "Ge", "Ge", "Ge", "Ge", "Ge", "Ge", "Ge", "Si", "Ge", "Ge", "Ge", "Ge", "Si", "Ge", "Ge", "Ge", "Ge", "Ge", "Ge", "Ge", "Ge", "Si", "Ge", "Ge", "Si", "Ge", "Ge"], "positions_A": [[0.0, 0.0, 0.703], [1.978, 0.0, 2.108], [1.978, 1.978, 3.513], [0.0, 1.978, 4.919], [0.0, 0.0, 6.324], [1.978, 0.0, 7.729], [1.978, 1.978, 9.135], [0.0, 1.978, 10.54], [0.0, 3.957, 0.703], [1.978, 3.957, 2.108], [1.978, 5.935, 3.513], [0.0, 5.935, 4.919], [0.0, 3.957, 6.324], [1.978, 3.957, 7.729], [1.978, 5.935, 9.135], [0.0, 5.935, 10.54], [3.957, 0.0, 0.703], [5.935, 0.0, 2.108], [5.935, 1.978, 3.513], [3.957, 1.978, 4.919], [3.957, 0.0, 6.324], [5.935, 0.0, 7.729], [5.935, 1.978, 9.135], [3.957, 1.978, 10.54], [3.957, 3.957, 0.703], [5.935, 3.957, 2.108], [5.935, 5.935, 3.513], [3.957, 5.935, 4.919], [3.957, 3.957, 6.324], [5.935, 3.957, 7.729], [5.935, 5.935, 9.135], [3.957, 5.935, 10.54]]}, "structure_after_relaxing": {"cell_A": [[7.914, 0.0, 0.0], [0.0, 7.914, 0.0], [0.0, 0.0, 11.222]], "symbols": ["Ge", "Ge", "Si", "Ge", "Si", "Ge", "Ge", "Ge", "Ge", "Ge", "Ge", "Ge", "Si", "Ge", "Ge", "Ge", "Ge", "Si", "Ge", "Ge", "Ge", "Ge", "Ge", "Ge", "Ge", "Ge", "Si", "Ge", "Ge", "Si", "Ge", "Ge"], "positions_A": [[-0.032, -0.001, 0.732], [1.974, 0.026, 2.133], [1.969, 1.982, 3.526], [0.019, 1.98, 4.933], [-0.001, 0.001, 6.298], [1.95, -0.004, 7.686], [1.971, 1.974, 9.113], [-0.014, 1.976, 10.527], [-0.001, 3.956, 0.713], [1.974, 3.929, 2.133], [1.969, 5.931, 3.526], [-0.035, 5.936, 4.933], [-0.028, 3.957, 6.315], [1.951, 3.961, 7.688], [1.971, 5.94, 9.113], [-0.004, 5.936, 10.527], [3.989, -0.001, 0.731], [5.94, -0.025, 2.134], [5.945, 1.952, 3.499], [3.938, 1.98, 4.886], [3.956, 0.001, 6.299], [5.963, 0.005, 7.685], [5.944, 2.006, 9.082], [3.971, 1.977, 10.515], [3.958, 3.956, 0.713], [5.94, 3.984, 2.134], [5.944, 5.961, 3.5], [3.99, 5.936, 4.886], [3.987, 3.958, 6.315], [5.963, 3.953, 7.685], [5.944, 5.909, 9.082], [3.963, 5.936, 10.515]]}}, "superlattice_before_relaxing": {"cell_A": [[7.914, 0.0, 0.0], [0.0, 7.914, 0.0], [0.0, 0.0, 33.912]], "symbols": ["Ge", "Ge", "Ge", "Ge", "Ge", "Ge", "Ge", "Ge", "Ge", "Ge", "Ge", "Ge", "Ge", "Ge", "Ge", "Ge", "Ge", "Ge", "Ge", "Ge", "Ge", "Ge", "Ge", "Ge", "Ge", "Ge", "Ge", "Ge", "Ge", "Ge", "Ge", "Ge", "Ge", "Ge", "Ge", "Ge", "Ge", "Ge", "Ge", "Ge", "Ge", "Ge", "Ge", "Ge", "Ge", "Ge", "Ge", "Ge", "Ge", "Ge", "Si", "Ge", "Si", "Ge", "Ge", "Ge", "Ge", "Ge", "Ge", "Ge", "Si", "Ge", "Ge", "Ge", "Ge", "Si", "Ge", "Ge", "Ge", "Ge", "Ge", "Ge", "Ge", "Ge", "Si", "Ge", "Ge", "Si", "Ge", "Ge", "Ge", "Ge", "Si", "Ge", "Ge", "Ge", "Ge", "Ge", "Ge", "Si", "Ge", "Ge", "Ge", "Ge", "Si", "Ge"], "positions_A": [[0.0, 0.0, 0.712], [1.978, 0.0, 2.135], [1.978, 1.978, 3.558], [0.0, 1.978, 4.981], [0.0, 0.0, 6.404], [1.978, 0.0, 7.828], [1.978, 1.978, 9.251], [0.0, 1.978, 10.674], [0.0, 0.0, 12.097], [1.978, 0.0, 13.52], [1.978, 1.978, 14.944], [0.0, 1.978, 16.367], [0.0, 3.957, 0.712], [1.978, 3.957, 2.135], [1.978, 5.935, 3.558], [0.0, 5.935, 4.981], [0.0, 3.957, 6.404], [1.978, 3.957, 7.828], [1.978, 5.935, 9.251], [0.0, 5.935, 10.674], [0.0, 3.957, 12.097], [1.978, 3.957, 13.52], [1.978, 5.935, 14.944], [0.0, 5.935, 16.367], [3.957, 0.0, 0.712], [5.935, 0.0, 2.135], [5.935, 1.978, 3.558], [3.957, 1.978, 4.981], [3.957, 0.0, 6.404], [5.935, 0.0, 7.828], [5.935, 1.978, 9.251], [3.957, 1.978, 10.674], [3.957, 0.0, 12.097], [5.935, 0.0, 13.52], [5.935, 1.978, 14.944], [3.957, 1.978, 16.367], [3.957, 3.957, 0.712], [5.935, 3.957, 2.135], [5.935, 5.935, 3.558], [3.957, 5.935, 4.981], [3.957, 3.957, 6.404], [5.935, 3.957, 7.828], [5.935, 5.935, 9.251], [3.957, 5.935, 10.674], [3.957, 3.957, 12.097], [5.935, 3.957, 13.52], [5.935, 5.935, 14.944], [3.957, 5.935, 16.367], [7.882, 7.913, 17.81], [1.974, 0.026, 19.212], [1.969, 1.982, 20.604], [0.019, 1.98, 22.012], [7.913, 0.001, 23.377], [1.95, 7.909, 24.765], [1.971, 1.974, 26.191], [7.9, 1.976, 27.606], [7.913, 3.956, 17.792], [1.974, 3.929, 19.211], [1.969, 5.931, 20.604], [7.879, 5.936, 22.012], [7.886, 3.957, 23.394], [1.951, 3.961, 24.766], [1.971, 5.94, 26.191], [7.909, 5.936, 27.605], [3.989, 7.913, 17.81], [5.94, 7.889, 19.212], [5.945, 1.952, 20.577], [3.938, 1.98, 21.964], [3.956, 0.001, 23.377], [5.963, 0.005, 24.763], [5.944, 2.006, 26.16], [3.971, 1.977, 27.594], [3.958, 3.956, 17.792], [5.94, 3.984, 19.213], [5.944, 5.961, 20.578], [3.99, 5.936, 21.964], [3.987, 3.958, 23.394], [5.963, 3.953, 24.764], [5.944, 5.909, 26.16], [3.963, 5.936, 27.593], [7.882, 7.913, 29.033], [1.974, 0.026, 30.434], [1.969, 1.982, 31.826], [0.019, 1.98, 33.234], [7.913, 3.956, 29.014], [1.974, 3.929, 30.434], [1.969, 5.931, 31.826], [7.879, 5.936, 33.234], [3.989, 7.913, 29.032], [5.94, 7.889, 30.434], [5.945, 1.952, 31.799], [3.938, 1.98, 33.187], [3.958, 3.956, 29.014], [5.94, 3.984, 30.435], [5.944, 5.961, 31.8], [3.99, 5.936, 33.187]]}, "superlattice_after_relaxing": {"cell_A": [[7.914, 0.0, 0.0], [0.0, 7.914, 0.0], [0.0, 0.0, 33.912]], "symbols": ["Ge", "Ge", "Ge", "Ge", "Ge", "Ge", "Ge", "Ge", "Ge", "Ge", "Ge", "Ge", "Ge", "Ge", "Ge", "Ge", "Ge", "Ge", "Ge", "Ge", "Ge", "Ge", "Ge", "Ge", "Ge", "Ge", "Ge", "Ge", "Ge", "Ge", "Ge", "Ge", "Ge", "Ge", "Ge", "Ge", "Ge", "Ge", "Ge", "Ge", "Ge", "Ge", "Ge", "Ge", "Ge", "Ge", "Ge", "Ge", "Ge", "Ge", "Si", "Ge", "Si", "Ge", "Ge", "Ge", "Ge", "Ge", "Ge", "Ge", "Si", "Ge", "Ge", "Ge", "Ge", "Si", "Ge", "Ge", "Ge", "Ge", "Ge", "Ge", "Ge", "Ge", "Si", "Ge", "Ge", "Si", "Ge", "Ge", "Ge", "Ge", "Si", "Ge", "Ge", "Ge", "Ge", "Ge", "Ge", "Si", "Ge", "Ge", "Ge", "Ge", "Si", "Ge"], "positions_A": [[0.0, 0.001, 0.722], [1.98, -0.005, 2.141], [1.979, 1.981, 3.555], [0.002, 1.98, 4.984], [0.001, 0.0, 6.407], [1.978, -0.0, 7.831], [1.978, 1.979, 9.254], [0.001, 1.979, 10.678], [-0.0, -0.0, 12.101], [1.98, 0.001, 13.524], [1.98, 1.971, 14.96], [-0.01, 1.971, 16.37], [-0.006, 3.958, 0.711], [1.98, 3.963, 2.13], [1.979, 5.934, 3.564], [-0.001, 5.935, 4.984], [0.0, 3.957, 6.408], [1.978, 3.957, 7.831], [1.978, 5.935, 9.254], [0.001, 5.935, 10.678], [0.001, 3.957, 12.105], [1.98, 3.955, 13.535], [1.98, 5.942, 14.951], [0.002, 5.941, 16.37], [3.957, 0.001, 0.719], [5.934, 0.006, 2.142], [5.935, 1.979, 3.567], [3.955, 1.98, 4.985], [3.956, 0.0, 6.407], [5.936, 0.0, 7.831], [5.936, 1.979, 9.255], [3.957, 1.979, 10.677], [3.957, -0.0, 12.099], [5.934, -0.002, 13.524], [5.934, 1.977, 14.943], [3.966, 1.971, 16.378], [3.963, 3.958, 0.708], [5.934, 3.952, 2.14], [5.935, 5.936, 3.558], [3.958, 5.935, 4.985], [3.957, 3.957, 6.409], [5.936, 3.957, 7.831], [5.936, 5.935, 9.255], [3.956, 5.935, 10.677], [3.956, 3.957, 12.103], [5.934, 3.958, 13.526], [5.934, 5.936, 14.952], [3.955, 5.941, 16.378], [7.888, 7.913, 17.806], [1.971, 0.027, 19.217], [1.967, 1.984, 20.603], [0.018, 1.98, 22.011], [7.913, 0.001, 23.374], [1.95, 7.909, 24.761], [1.969, 1.974, 26.188], [7.899, 1.978, 27.604], [7.913, 3.956, 17.776], [1.97, 3.929, 19.206], [1.966, 5.929, 20.603], [7.877, 5.935, 22.011], [7.884, 3.957, 23.392], [1.951, 3.961, 24.763], [1.97, 5.94, 26.188], [7.909, 5.935, 27.604], [3.982, 7.913, 17.819], [5.943, 7.888, 19.206], [5.946, 1.952, 20.572], [3.938, 1.981, 21.959], [3.957, 0.001, 23.372], [5.963, 0.005, 24.76], [5.945, 2.007, 26.155], [3.972, 1.978, 27.587], [3.957, 3.956, 17.79], [5.943, 3.984, 19.205], [5.946, 5.961, 20.573], [3.991, 5.935, 21.959], [3.988, 3.958, 23.391], [5.963, 3.953, 24.76], [5.946, 5.908, 26.156], [3.964, 5.935, 27.587], [7.88, 7.913, 29.03], [1.979, 0.026, 30.421], [1.98, 1.975, 31.816], [0.024, 1.974, 33.202], [7.913, 3.956, 29.016], [1.98, 3.929, 30.432], [1.979, 5.938, 31.817], [7.882, 5.942, 33.203], [3.991, 7.913, 29.021], [5.935, 7.889, 30.43], [5.935, 1.951, 31.797], [3.934, 1.974, 33.2], [3.958, 3.956, 29.007], [5.935, 3.984, 30.433], [5.934, 5.963, 31.798], [3.988, 5.942, 33.2]]}, "run_times": ["r²SCAN+rVV10 relaxation of a strained layer in VASP, 2 runs (4 to 32 atoms): 183 to 2,660 s each on 16 vCPUs (AMD EPYC, Intel Xeon).", "r²SCAN and HSE06 levels of a strained layer in VASP, 2 runs (4 to 32 atoms): 183 to 3,362 s each on 16 vCPUs (AMD EPYC, Intel Xeon).", "r²SCAN levels of a strained layer, without and with spin–orbit coupling, in VASP, 2 runs (4 to 32 atoms): 90 to 1,515 s each on 16 vCPUs (AMD EPYC).", "r²SCAN relaxation of the superlattice in VASP (96 atoms): 722 s on 60 vCPUs (Intel Xeon)."]}